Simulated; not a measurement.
{"formula": "TbCr6Ge6", "space_group": "Amm2", "property": "altermagnetism and spin splitting", "method": {"name": "r²SCAN", "program": "our DFT code", "known_error": "Its classing of a given order agreed with a second analysis for all 137 antiferromagnets in our tests, so it is as sure as the calculated order and structure."}, "notes": ["The class leaves out the moments of the 4f electrons that are held in the core, and so holds only while those have no order of their own.", "The remaining notes are on the crystal's structure and ground state.", "Tb is calculated as trivalent, with its 4f electrons held in the core, so their moment and levels are left out. Its PAW file is pslibrary's, regenerated with an added f projector that was set by agreement with VASP.", "r²SCAN can give a metal moments that are too large, or that the real one lacks, and can choose the wrong order.", "r²SCAN's large moments on Cr made several metals' volumes over 5% too large in our tests."], "caution": "The crystal's structure or ground state is in some doubt; see the notes after the results.", "structure": {"cell": {"a": 8.282, "b": 9.384, "c": 5.304}, "sites": [["Tb", "2a", 0, 0, 0], ["Cr", "4c", 0.2528, 0, 0.4799], ["Cr", "8f", 0.251, 0.2437, 0.2623], ["Ge", "4c", 0.3475, 0, 0.9803], ["Ge", "4d", 0, 0.1622, 0.5073], ["Ge", "4e", 0.5, 0.1646, 0.5145]], "relaxed_in": "r²SCAN", "starting_structure": "a calculated one from the Materials Project"}, "values": {"is_altermagnet_without_4f_moments": false, "largest_spin_moment_within_a_sphere_without_4f_moments_μB": 2.85}, "ground_state": {"method": "r²SCAN", "program": "our DFT code", "energy_above_hull_meV_per_atom": 0, "magnetic_order_without_4f_moments": "antiferromagnetic"}, "notes_on_the_results": {"notes": ["In the calculated order, spins are opposed in all of the Cr1–Cr2 pairs at 2.56 Å and in all of the Cr2–Cr2 pairs at 2.65 Å. An element's sites are numbered as they come in the structure. The real crystal's pattern can be another.", "It isn't an altermagnet, since a translation takes one spin's atoms to the other's, which makes the two spins' bands the same at every k-point. None of the orders that were searched is one.", "The remaining notes are on the crystal's structure and ground state.", "The crystal's relaxation began in space group P6/mmm with 13 atoms in the primitive cell, and didn't keep that symmetry.", "A non-collinear magnetic order, of which none was calculated, is likely to be lower."]}}